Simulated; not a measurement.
{"formula": "Rh2MoIn", "space_group": "P4/mmm", "property": "electric field gradients and quadrupole couplings", "method": {"name": "r²SCAN", "program": "dft", "known_error": "In our tests on 74 crystals, 83 quadrupole couplings of various elements lay typically 10% from the measured ones, and within 25% four times in five, though small ones can be far off."}, "notes": ["The gradients are for atoms at rest. Vzz is the tensor's principal value of largest size. A coupling is the size of eQVzz/h, for the isotope's tabulated quadrupole moment Q (Stone, IAEA, INDC(NDS)-0833, 2021).", "Spin–orbit coupling is left out, which can move the gradients at and beside In. In our tests it moved some heavy elements' by next to nothing, and Bi's in Bi₂Se₃ by over half."], "caution": "Some of these results are doubtful; see the notes after them.", "values": {"sites": {"Rh": {"Vzz_1e21_V_per_m2": 2.96, "asymmetry": 0.0}, "Mo": {"Vzz_1e21_V_per_m2": 2.7, "asymmetry": 0.0, "isotope": "95Mo", "quadrupole_coupling_size_MHz": 1.44, "highest_NQR_line_MHz": 0.431}, "In": {"Vzz_1e21_V_per_m2": -5.29, "asymmetry": 0.0, "Vzz_axis": "along c", "isotope": "115In", "quadrupole_coupling_size_MHz": 98.7, "highest_NQR_line_MHz": 16.5}}}, "structure": {"cell": {"a": 2.867, "c": 7.528}, "sites": [["Rh", "2g", 0, 0, 0.2376], ["Mo", "1c", 0.5, 0.5, 0], ["In", "1d", 0.5, 0.5, 0.5]], "relaxed_in": "r²SCAN", "starting_structure": "a calculated one from the Alexandria database"}, "ground_state": {"method": "r²SCAN", "program": "dft", "energy_above_hull_meV_per_atom": 57, "magnetic_order": "none"}, "notes_on_the_results": {"notes": ["By Löwdin's projections, In's p orbital along the axis of Vzz holds 0.85 electrons, and the two across it 0.71 each on average. These counts move charge from anions to cations, so they compare only between sites with like neighbours, and to about 0.03 electron. In our tests an imbalance of under 0.2 electron followed the gradient poorly.", "At Rh and Mo, a coarser mesh of k-points may change the gradient by up to a quarter, or by 0.04 × 10²¹ V/m² where it is small."]}, "run_times": {"this_property": ["r²SCAN single point with electric field gradients (4 atoms, 15,680 k-points): 10 s on 16 vCPUs (AMD EPYC).", "r²SCAN single point with electric field gradients (4 atoms, 6,174 k-points): 20 s on 4 vCPUs (AMD EPYC).", "r²SCAN single point (4 atoms, 3,468 k-points): 25 s on 4 vCPUs (AMD EPYC).", "Together these used 5.7 vCPU-minutes."]}}